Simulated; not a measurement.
{"formula": "Sr2Au4Zn3Al", "space_group": "P-4m2", "property": "orbital make-up of the electronic states", "method": {"name": "r²SCAN, with Löwdin's projections of the states", "program": "our DFT code", "known_error": "In our tests on 61 crystals, our DFT code and VASP agreed within 0.05 eV on a centre and 1 point on a share nine times in ten, but another choice of orbitals often changes a share by 10 to 60% of itself, and typically moves a centre by 0.1 eV, or by 0.3 for an early metal's d and 0.7 for a metal's p."}, "notes": ["Our DFT code projects the states on free atoms' orbitals, made orthogonal by Löwdin's method, and our own script averages over energy, so counts and shares are approximate.", "A shell's centre is the mean energy of the middle 80% of its filled states, over all its element's atoms, and its marks are the means around their 10% and 90% points. Its count includes its share of the bonds, so a formally empty shell has one too.", "In our tests against measurement (in arXiv:1505.05245 and arXiv:2007.11150), r²SCAN put the d states of Zn and Cd 1.6 to 3.2 eV too high.", "Energies are from the Fermi level, and states are counted down to −12 eV, or −17 for Zn 3d and Al 3p. A shell may have gaps between its marks, so its centre is a mean and needn't be a level. Weight in a distant band can pull a mark far out, and the centre too.", "Densities of states are of both spins, and are converged to about 5%, except beside narrow peaks and in dips. Those at the Fermi level are averaged over about 0.1 eV, so beside a steep edge they take in its tail.", "The empty d shell of Sr is projected on for the shares, and not for the counts.", "The d shell of Sr is wide enough to take in part of the neighbours' states, so its weight at the Fermi level can be too high.", "These states are calculated without spin–orbit coupling, which would split Au 5d."], "caution": "Some of these results are doubtful; see the notes after them.", "structure": {"cell": {"a": 4.567, "c": 10.204}, "sites": [["Sr", "2g", 0, 0.5, 0.2432], ["Au", "1a", 0, 0, 0], ["Au", "1b", 0.5, 0.5, 0], ["Au", "2g", 0, 0.5, 0.6239], ["Zn", "1c", 0.5, 0.5, 0.5], ["Zn", "2g", 0, 0.5, 0.8753], ["Al", "1d", 0, 0, 0.5]], "relaxed_in": "r²SCAN", "starting_structure": "a calculated one from the Alexandria database"}, "values": {"filled_shells": {"Au 5d": {"electrons_per_atom": 9.8, "centre_eV": -4.94, "lower_mark_eV": -6.4, "upper_mark_eV": -3.9}, "Zn 3d": {"electrons_per_atom": 10.0, "centre_eV": -7.54, "lower_mark_eV": -7.7, "upper_mark_eV": -6.6}, "Al 3p": {"electrons_per_atom": 2.9, "centre_eV": -2.8, "lower_mark_eV": -6.6, "upper_mark_eV": -0.3}}, "states_at_the_fermi_level_per_eV_per_atom": 0.4, "mean_states_per_eV_per_atom_in_ranges_from_the_fermi_level": {"−1.5 to 0 eV": 0.34, "−0.3 to 0 eV": 0.39, "0 to 0.3 eV": 0.39, "0 to 1.5 eV": 0.41}, "shares_at_the_fermi_level_percent": {"Sr 4d": 27, "Al 3p": 18, "Au 5d": 6, "the rest": 48}, "states_at_the_fermi_level_per_eV_per_atom_of_its_element": {"Sr 4d": 0.54, "Au 5d": 0.062, "Zn 3d": 0.006, "Al 3p": 0.72}}, "ground_state": {"method": "r²SCAN", "program": "our DFT code", "energy_above_hull_meV_per_atom": 12, "magnetic_order": "none"}, "notes_on_the_results": {"notes": ["Within 1.5 eV of the Fermi level the density of states, per eV and atom and averaged over about 0.1 eV, is highest (0.49) at +0.45 eV. Within 1.5 eV of the Fermi level it is lowest (0.25) at −1.20 eV.", "The rest of the states lies in shells that aren't named, such as most elements' outer s, or in no orbital, as between the atoms. At the Fermi level it is so large that the named shells are a poor description. Most metals' empty p shells aren't projected on, so their neighbours' counts and shares take in part of that weight."]}, "run_times": {"this_property": ["Our DFT code, r²SCAN single point with density of states, 2 runs (10 atoms, 256 k-points, 1,575-point k-mesh for the density of states): 32 to 33 s each on 16 vCPUs (AMD EPYC).", "Of these, the runs added for the analysis of the shells (methods run: r²SCAN) used 8.5 vCPU-minutes.", "Of these, the runs added for the analysis of the Fermi level (methods run: r²SCAN) used 8.8 vCPU-minutes.", "A calculation may also rest on runs that weren't added for it."]}}